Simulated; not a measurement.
{"series": "on hydroxylated bixbyite In₂O₃(111), with 3.4 bridging OH per nm²: GaL₃ binds at O–H and loses L as HL", "what_changes": "the ligand L", "about": "These values are gathered from the members' own records, and the series may have further members that aren't given here. A pair of members is compared in the methods that have both. The methods disagree on it if two put it in opposite orders, each by more than any stated margin, and it's otherwise too close to tell if one is within that margin. Signs are counted likewise. A percentage is null where the mean size is within the margin. Agreement between methods doesn't show that they're right.", "quantities": [{"quantity": "the adsorption energy, in eV", "methods_and_checks": ["Plane-wave PAW DFT on slabs in the DFT code, with no zero-point terms. A learned potential proposed the structures, r²SCAN+rVV10 converged them, and any other method is a single point on those. This sort of step missed our check against measurements. Against 4 measured apparent activation energies, of silanes with silica's OH and of water with Al–CH₃, with zero-point terms added, r²SCAN+rVV10 was off by 0.27 eV on average (31% of their mean size), and too low in 2. On the same structures the error was 0.26 eV (30%) in HSE06-D3(BJ), 0.28 eV (33%) in rev-vdW-DF2, 0.48 eV (56%) in RPBE. Of 5 differences over 0.3 eV between those cases, r²SCAN+rVV10 had the right sign in 3, and was off by 0.45 eV (55%) on average. One reference was measured in supercritical CO₂, and one is our slope through two measured rates. No barrier of a metal precursor, or on a nitride, was checked. As a rough test of energies, one molecule's ligand exchanges in r²SCAN+rVV10 released this share of a whole cycle's measured heat, which includes the film's condensation: 72% for Al₂O₃. RPBE has no dispersion term, so can put a state that dispersion binds, as it does a large adsorbed molecule, far too high. The methods' agreement is therefore also counted without it."], "members": [{"member": "Cl (monomer)", "note": "Its own record lists a doubt.", "r²SCAN+rVV10": -2.73, "HSE06-D3(BJ)": -2.82, "rev-vdW-DF2": -2.28, "RPBE": -1.22, "ωB97M-V": -2.73}, {"member": "Et", "r²SCAN+rVV10": -1.63, "HSE06-D3(BJ)": -1.69, "rev-vdW-DF2": -1.26, "RPBE": 0.17}, {"member": "NMe₂ (monomer)", "note": "Its own record lists a doubt. In its adsorbed state a bond of the surface's own has already changed.", "r²SCAN+rVV10": -3.0, "HSE06-D3(BJ)": -3.05, "rev-vdW-DF2": -2.34, "RPBE": -0.11}], "agreement": {"margin": 0.03, "all methods but RPBE": {"on_each_member's_sign": {"agree": 3, "disagree": 0}, "on_each_pair's_order": {"agree": 3, "disagree": 0}}, "all methods": {"on_each_member's_sign": {"agree": 2, "disagree": 1}, "on_each_pair's_order": {"agree": 2, "disagree": 1}}, "HSE06-D3(BJ) against r²SCAN+rVV10": {"on_each_member's_sign": {"agree": 3, "disagree": 0}, "on_each_pair's_order": {"agree": 3, "disagree": 0}, "mean_difference": -0.0667, "mean_absolute_difference_as_percent_of_the_mean_size": 2.7, "mean_absolute_difference_in_changes_between_members_as_percent_of_their_mean_size": 2.9}, "rev-vdW-DF2 against r²SCAN+rVV10": {"on_each_member's_sign": {"agree": 3, "disagree": 0}, "on_each_pair's_order": {"agree": 3, "disagree": 0}, "mean_difference": 0.493, "mean_absolute_difference_as_percent_of_the_mean_size": 20.1, "mean_absolute_difference_in_changes_between_members_as_percent_of_their_mean_size": 21.2}, "RPBE against r²SCAN+rVV10": {"on_each_member's_sign": {"agree": 2, "disagree": 1}, "on_each_pair's_order": {"agree": 2, "disagree": 1}, "mean_difference": 2.07, "mean_absolute_difference_as_percent_of_the_mean_size": 84.2, "mean_absolute_difference_in_changes_between_members_as_percent_of_their_mean_size": 100.7}}}, {"quantity": "the reaction energy, in eV", "methods_and_checks": ["Plane-wave PAW DFT on slabs in the DFT code, with no zero-point terms. A learned potential proposed the structures, r²SCAN+rVV10 converged them, and any other method is a single point on those. This sort of step missed our check against measurements. Against 4 measured apparent activation energies, of silanes with silica's OH and of water with Al–CH₃, with zero-point terms added, r²SCAN+rVV10 was off by 0.27 eV on average (31% of their mean size), and too low in 2. On the same structures the error was 0.26 eV (30%) in HSE06-D3(BJ), 0.28 eV (33%) in rev-vdW-DF2, 0.48 eV (56%) in RPBE. Of 5 differences over 0.3 eV between those cases, r²SCAN+rVV10 had the right sign in 3, and was off by 0.45 eV (55%) on average. One reference was measured in supercritical CO₂, and one is our slope through two measured rates. No barrier of a metal precursor, or on a nitride, was checked. As a rough test of energies, one molecule's ligand exchanges in r²SCAN+rVV10 released this share of a whole cycle's measured heat, which includes the film's condensation: 72% for Al₂O₃. RPBE has no dispersion term, so can put a state that dispersion binds, as it does a large adsorbed molecule, far too high. The methods' agreement is therefore also counted without it."], "members": [{"member": "Cl (monomer)", "note": "Its own record lists a doubt.", "r²SCAN+rVV10": -1.12, "HSE06-D3(BJ)": -1.27, "rev-vdW-DF2": -0.89, "RPBE": -0.35, "ωB97M-V": -1.1}, {"member": "Et", "r²SCAN+rVV10": -2.28, "HSE06-D3(BJ)": -2.36, "rev-vdW-DF2": -2.01, "RPBE": -1.19}, {"member": "NMe₂ (monomer)", "note": "Its own record lists a doubt.", "r²SCAN+rVV10": -2.09, "HSE06-D3(BJ)": -2.2, "rev-vdW-DF2": -1.69, "RPBE": -0.59}], "agreement": {"margin": 0.03, "all methods but RPBE": {"on_each_member's_sign": {"agree": 3, "disagree": 0}, "on_each_pair's_order": {"agree": 3, "disagree": 0}}, "all methods": {"on_each_member's_sign": {"agree": 3, "disagree": 0}, "on_each_pair's_order": {"agree": 3, "disagree": 0}}, "HSE06-D3(BJ) against r²SCAN+rVV10": {"on_each_member's_sign": {"agree": 3, "disagree": 0}, "on_each_pair's_order": {"agree": 3, "disagree": 0}, "mean_difference": -0.113, "mean_absolute_difference_as_percent_of_the_mean_size": 6.2, "mean_absolute_difference_in_changes_between_members_as_percent_of_their_mean_size": 6.0}, "rev-vdW-DF2 against r²SCAN+rVV10": {"on_each_member's_sign": {"agree": 3, "disagree": 0}, "on_each_pair's_order": {"agree": 3, "disagree": 0}, "mean_difference": 0.3, "mean_absolute_difference_as_percent_of_the_mean_size": 16.4, "mean_absolute_difference_in_changes_between_members_as_percent_of_their_mean_size": 14.7}, "RPBE against r²SCAN+rVV10": {"on_each_member's_sign": {"agree": 3, "disagree": 0}, "on_each_pair's_order": {"agree": 3, "disagree": 0}, "mean_difference": 1.12, "mean_absolute_difference_as_percent_of_the_mean_size": 61.2, "mean_absolute_difference_in_changes_between_members_as_percent_of_their_mean_size": 62.9}}}]}